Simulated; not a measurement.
{"film": "amorphous In–Zn oxide (In:Zn = 5:1)", "defect": "an oxygen vacancy", "method": "Plane-wave PAW DFT in VASP 6.6.1, with the potentials In_d, Ga_d_GW, Zn, O and H, at 450 eV, in a periodic amorphous cell of about 72 metal atoms, made self-consistent at the one k-point (¼, ¼, ¼). Each run begins with a rough one in PBEsol, which in a charged cell gives a BRMIX warning, as it starts from neutral atoms. Every run is a single point at a structure that r²SCAN relaxed in our DFT code, in a cell that a learned potential had quenched. A defect's structure is a minimum from a search about one site. It needn't be the lowest there, nor its charge the stable one. The cell has one defect for about 100 O, and a uniform background cancels any charge. Its O are matched to the perfect film's by the least movement, which also names any vacant site, and a distance from the defect is from the nearest of that site and its H. r²SCAN and LAK are meta-GGAs, and HSE06 is a screened hybrid. A quadrupole coupling, as NMR sees it, is C_Q = eQV_zz/h, where V_zz is the largest principal value in size of the electric field gradient at the nucleus, with the atoms at rest and no spin. η is that tensor's asymmetry, from 0 to 1, and near 1 the sign of C_Q means little. Q is 2.85783 for ²H, −25.58 for ¹⁷O, 772 for ¹¹⁵In, 107 for ⁷¹Ga and 122 for ⁶⁷Zn, in mb (Pyykkö, Mol. Phys. 116, 1328, 2018), the last good to 8%. The cores are frozen, so their polarisation is left out. The atoms described are any H, any hydroxyl's O, the nearest metal to any H on metal and, where electrons are trapped, the nearby metal or pair of metals whose spheres gain most s electrons in r²SCAN. Beside an H, those must also match the metals that hold the electrons in our DFT code. If that leaves no O or no metal, the most changed one is added, which is that within 4 Å whose 1s level the defect moves most, up or down. In, Ga and Zn count as bonded to O within 2.65, 2.35 and 2.5 Å, and to H within 2.45, 2.2 and 2.25, and H to O within 1.3.", "film's_making": "The film is modelled by 7 cubic, periodic and stoichiometric cells of 174 atoms, with no surface and no hydrogen of their own. A learned potential cooled each from a melt, at 30 K/ps from 1,900 to 700 K, at no pressure. Most compositions were cooled more slowly, but those like this one then tend to crystallise. 1 more of this film's cells was dropped for beginning to crystallise. r²SCAN relaxed the cells to zero pressure, though a cube keeps a shear stress of about 1 GPa, and aged them: it put a vacancy (neutral, and +2) or a proton at each O, or a hydride beside each metal atom, relaxed, undid that and relaxed again, and kept any form that was over 0.04 eV lower with no O–O or metal–metal bond. A wider search can still find lower ones. A sputtered or ALD film isn't made so, and its structure may differ.", "known_errors": "Against PySCF's r²SCAN with all electrons in 11 small molecules, the gradients at In, Ga and Zn were on average 10 to 12% too small with the usual potentials, and 2 to 4% with semicore ones, which free the next s and p shells. With either they were about 4% too small at O, and 3% too large at H. In four cells of amorphous InGaZnO₄, semicore potentials raised In's by 10%, Ga's by 9% and Zn's by 4%. No value here is corrected for that. In five defects' cells with the usual potentials, a cutoff of 600 eV or four k-points moved an element's in r²SCAN by under 1% on average. No larger cell was tried, and no second code has repeated a film.", "lab_check": "Against seven measured couplings of Zn, Ga and O in crystalline oxides and hydroxides, r²SCAN's median miss was 20%, which misses our bar of 15%, LAK's 20% and HSE06's 18%. r²SCAN's were 20 to 26% too small at three Ga, 43% at the one Zn, and up to 17% too large at three O. With semicore potentials, which we tried afterwards, its median miss was 18%. We found none at In or H, or in a film.", "series": "Quadrupole couplings: oxygen vacancies in amorphous In–Zn oxide (In:Zn = 5:1)", "cell": {"name": "cell 2, site 88", "atoms_with_no_defect": "In60 Zn12 O102", "side_Å": 13.31, "film's_density_g/cm³": 6.63}, "charge": "0", "metals_about_the_vacant_site_in_the_perfect_film": "InZn2", "atoms_within_4_Å_of_the_defect_or_described_below,_by_their_numbers_in_this_cell,_xyz_in_Å": "the vacant site: 0.00 0.00 0.00; In 48: 1.42 -0.06 0.85; Zn 64: -0.41 1.64 0.20; Zn 66: -1.56 -0.25 -2.07; O 76: -1.42 -2.00 -1.23; O 129: 0.91 -1.70 2.11; O 82: 2.67 -0.88 -0.63; O 75: -2.32 1.50 0.91; O 95: 0.27 -0.33 -3.11; O 128: -0.32 2.86 -1.35; O 133: -2.00 -1.95 1.73; In 16: -0.66 -1.13 3.27; O 123: -2.75 1.28 -1.89; O 79: -0.39 3.24 1.50; In 22: 2.42 -0.53 -2.60; In 55: -3.35 -0.36 1.55; In 18: -1.35 -3.45 0.33; O 101: 3.13 0.28 1.99; O 161: -2.00 0.47 3.36", "about_this_form": ["In r²SCAN this form's highest filled level lies 0.3 to 0.7 eV under the conduction edge. "], "nuclei": [{"nucleus": "¹⁷O of atom 82", "is": "the most changed O within 4 Å", "neighbours_(and_how_many_O_each_metal_has)": "In at 2.02 Å (5 O), In at 2.09 Å (5 O), In at 2.10 Å (3 O)", "from_the_defect_Å": 2.88, "in_the_perfect_film": "In at 1.99 Å (5 O), In at 2.07 Å (5 O), In at 2.11 Å (5 O)", "moved_from_there_Å": 0.34, "in_the_perfect_film_in_r²SCAN": {"C_Q_MHz": 4.72, "η": 0.79}, "C_Q_MHz": {"r²SCAN": 5.48, "LAK": 4.93, "HSE06": 5.8}, "η": {"r²SCAN": 0.36, "LAK": 0.4, "HSE06": 0.38}}, {"nucleus": "¹¹⁵In of atom 48", "is": "a metal with a share of the trapped electrons", "neighbours": "O at 2.09, 2.10 and 2.13 Å; nearest metal Zn at 2.59 Å", "from_the_defect_Å": 1.66, "in_the_perfect_film": "O at 2.04, 2.07, 2.07, 2.07 and 2.35 Å; nearest metal In at 3.17 Å", "moved_from_there_Å": 0.74, "s_electrons_gained_in_r²SCAN": 0.16, "in_the_perfect_film_in_r²SCAN": {"C_Q_MHz": 268, "η": 0.26}, "C_Q_MHz": {"r²SCAN": -340, "LAK": -345, "HSE06": -367}, "η": {"r²SCAN": 0.32, "LAK": 0.3, "HSE06": 0.31}}], "other_atoms_within_4_Å": {"columns": "the atom (and its neighbours), its distance from the defect in Å, C_Q in MHz in the perfect film in r²SCAN, the same here in r²SCAN, LAK and HSE06, and η here in r²SCAN", "rows": ["Zn 64 (3 O, was 4 O) 1.71 28.7 17.7 18.3 18.7 0.49", "Zn 66 (4 O) 2.60 10.1 -26.0 -26.5 -27.2 0.82", "O 76 (In2Zn) 2.75 4.78 5.04 4.52 5.38 0.58", "O 129 (In3) 2.86 4.41 5.14 4.69 5.45 0.32", "O 75 (In3Zn) 2.90 -1.62 -2.15 -2.20 -2.11 0.53", "O 95 (In3Zn) 3.14 -1.12 -1.89 -1.78 -1.95 0.57", "O 128 (InZn2) 3.18 3.48 4.27 3.97 4.43 0.21", "O 133 (In4) 3.28 -2.32 -2.34 -2.17 -2.48 0.70", "In 16 (5 O) 3.52 -216 196 193 206 0.87", "O 123 (InZn3) 3.57 -3.05 -3.13 -3.01 -3.20 0.42", "O 79 (In3Zn) 3.59 -2.30 -1.96 -1.85 2.14 0.93", "In 22 (5 O) 3.59 -136 -107 -106 -116 0.58", "In 55 (6 O) 3.71 -275 -260 -257 -274 0.99", "In 18 (5 O) 3.72 203 224 221 237 0.41", "O 101 (InZn2) 3.73 5.03 4.72 4.28 4.98 0.40", "O 161 (In4) 3.94 -2.41 -2.12 -1.93 -2.28 0.91"]}, "run_times": ["r²SCAN ground state, with core levels and field gradients, in VASP, 2 runs (173 to 174 atoms): 572 to 627 s each on 16 vCPUs (AMD EPYC, Intel Xeon).", "LAK ground state, with core levels and field gradients, in VASP (173 atoms): 847 s on 16 vCPUs (AMD EPYC).", "HSE06 ground state, with core levels and field gradients, in VASP (173 atoms): 2,934 s on 16 vCPUs (AMD EPYC)."]}